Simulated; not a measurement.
{"formula": "Ba2GeS4", "space_group": "Pnma", "property": "point defect", "of": {"defect": "Al on Ge's site"}, "method": {"name": "HSE06 supercell at one k-point, with the atoms held where r²SCAN+rVV10 left them after a search in PBEsol, and corrected for its size", "program": "VASP 6.6.1, with our DFT code for the band gap and the permittivities, and pydefect 0.10.1 for the correction", "known_error": "Only two deep acceptors' levels were checked, which were 0.06 and 0.13 eV deeper than measured; it binds localised holes less deeply than our study in r²SCAN, by up to 2 eV in the widest gaps."}, "notes": ["Charges from +1 to −1 were calculated, in a supercell of 56 atoms whose images lie 11.3 Å apart. There, at one mean-value k-point, away from Γ, VASP relaxed ten defect structures with PBEsol, and then, with r²SCAN+rVV10, the best at each charge that the defect held. A relaxation stops, often at its first step in the second functional, once it is predicted to gain under 4 meV more in the first or 8 meV in the second, and that gain is counted. One that runs out of steps may have up to 50 meV left. The size correction (after Kumagai and Oba) uses a static permittivity of 13 to 21 by axis.", "This Al has no valence electron left to give once the defect's charge is −1, so at +1 the further holes are on the host's atoms. Only the nearest neighbours are listed, so longer bonds may be left out.", "The remaining notes are on the crystal's structure and ground state.", "A real form can lie above another if it is made at high pressure or temperature. DFT can also misrank two forms, as r²SCAN puts rutile above anatase, and hcp Co above bcc.", "The gap in r²SCAN+rVV10 is typically 20 to 30% too narrow, by our tests."], "caution": "Some of these results are doubtful; see the notes after them.", "values": {"host_band_gap_eV": 3.37, "stable_charges": null, "transition_levels": [{"charges": "+1/-1", "above_valence_band_eV": null, "below_conduction_band_eV": null}]}, "structure": {"cell": {"a": 8.963, "b": 6.831, "c": 12.279}, "sites": [["Ba", "4c", 0.0186, 0.25, 0.1704], ["Ba", "4c", 0.3738, 0.25, 0.9179], ["Ge", "4c", 0.2725, 0.25, 0.5754], ["S", "4c", 0.0161, 0.25, 0.9048], ["S", "4c", 0.1877, 0.25, 0.4062], ["S", "8d", 0.1743, 0.5131, 0.6471]], "relaxed_in": "r²SCAN+rVV10", "starting_structure": "a measured one from the Crystallography Open Database"}, "ground_state": {"method": "r²SCAN+rVV10", "program": "our DFT code", "energy_above_hull_meV_per_atom": 15, "magnetic_order": "none"}, "notes_on_the_results": {"notes": ["The perfect crystal gains by a distortion that a defect or a carrier set off in another calculation, so it is probably unstable at 0 K, and these numbers are for the undistorted form.", "VASP then ran HSE06 on four of the defect's structures and on the perfect cell, with the atoms held. Those are the states that were stable in r²SCAN or might become so, and the hybrid hasn't tested any other charge. The valence-band top is the perfect cell's highest level, moved by r²SCAN's step from its k-point to the true top, and the gap of 3.4 eV is HSE06's by our DFT code.", "As the Fermi level rises through the gap, the defect's charge seems to go from +1 to −1. (+1/−1) isn't settled: at a charge of 0, the study in r²SCAN, with self-interaction taken out, traps its hole, and the hybrid binds it less than that study does, and by under 0.6 eV if at all, on a structure from that study. Whatever that state's energy, the charges +1 and −1 cross 0.91 eV above the valence-band top and 2.46 eV below the conduction-band bottom, so the acceptor level is at least that deep. The charge of +1 may not be stable at all, since the state at a charge of 0 may lie lower.", "Counting from the valence-band top, the study from r²SCAN+rVV10's energies, in the same gap, has (+1/0) unsettled at 0.68 eV; (0/−1) at 0.93 eV. That study's energy at a charge of 0 isn't plain r²SCAN's, whose self-interaction tends to spread a carrier. The trapped hole's energy is taken from its orbital, as calculated in the same structure without that carrier.", "At a charge of −1, it has 4 S at 2.21 to 2.24 Å, where Ge had 4 S at 2.19 to 2.21 Å. At a charge of +1, it has 4 S at 2.14 to 2.28 Å, where Ge had 4 S at 2.19 to 2.21 Å, and lies 0.4 Å off the site, and one S atom has moved 1.3 Å off its site, and two S have formed a bond of 2.15 Å.", "With self-interaction taken out, the study in r²SCAN traps a hole 0.93 eV from the valence-band top, at a charge of 0. Methods can differ by half an eV or more on such a carrier, even on one structure.", "These further numbers aren't settled. A state at a charge of 0 isn't counted, since a carrier is bound less than in r²SCAN with its self-interaction taken out. If it is counted, then by HSE06's own states, at +1, 0 and −1, the metastable (0/−1) lies 0.58 eV above the valence-band top.", "HSE06 often makes so wide a gap too narrow, by a few tenths of an eV or, in the widest, by over 2 eV, so levels may lie further from one edge or both than is given, and one just inside the true gap may be missed.", "The remaining notes are on the crystal's structure and ground state.", "The crystal lies 15 meV per atom above another structure of this formula, one built by analogy with a form of Sr₂GeS₄, in space group P2_1/m."]}, "run_times": {"this_property": ["Our DFT code, r²SCAN single point (28 atoms, 18 k-points): 24 s on 4 vCPUs (AMD EPYC).", "Our DFT code, r²SCAN single point (28 atoms, 48 k-points): 8 s on 16 vCPUs (AMD EPYC).", "Our DFT code, r²SCAN single point with band energies, 2 runs (28 atoms, 18 k-points): 13 s (bands at 19 k-points) and 22 s (bands at 44 k-points) on 16 vCPUs (AMD EPYC).", "Our DFT code, HSE06 single point with band energies (28 atoms, 18 k-points, bands at 1 k-point): 3.6 min on 32 vCPUs (AMD EPYC).", "Our DFT code, r²SCAN single point with band energies (28 atoms, 32 k-points, bands at 4 k-points): 14 s on 16 vCPUs (AMD EPYC).", "Our DFT code, r²SCAN DFPT Γ-point phonons, permittivity and Born charges with their ground state (28 atoms, 24 k-points, further k-points of its own for the field's response): 3.8 min on 16 vCPUs (AMD EPYC).", "pydefect, finite-size charge corrections, 18 runs: 2 to 4 s each on 4 vCPUs (AMD EPYC), summing to 47 s.", "Its runs, timed or not, include those on the perfect crystal, and the semilocal search for the defect's structures."]}}